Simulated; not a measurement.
{"material": "LuCoC2", "space_group": "Amm2 (38)", "method": "Plane-wave PAW DFT in our DFT code, on a perfect, fully ordered crystal, which may really be disordered, or stable only at another pressure or temperature. The main method, r²SCAN, relaxed it at 0 K within its space group, and searched its primitive cell for a lower electronic or magnetic state. Its Fermi surface is in r²SCAN, PBEsol, LAK (the meta-GGA of Lebeda, Aschebrock and Kümmel), HSE06 and r²SCAN with spin–orbit coupling, all from that structure and any moments, with no further search. Spin–orbit coupling is left out unless it's named. The interpolated bands were cut into sheets at a row of energies, for a thermal mean at 295 K, and Chambers's formula was summed over the electrons' semiclassical orbits on them, without magnetic breakdown. Except in any section on phonons, the scattering isn't calculated. Every state is assumed to have either the same mean free path λ or the same relaxation time, whose size then cancels from the weak-field Hall coefficient.", "definitions": "The Hall tensor R is that of E = (R B) × J, and is negative for electrons. Its mean is a third of its trace. The Hall density is 1/|eR|, from that mean, and counts the carriers only for a single round pocket. ρλ is the resistivity times an equal path, and its mean is that of the mean conductivity. The Hall mobility is the size of the mean R over the mean resistivity, so in an anisotropic metal it mixes directions. It's left out where the anisotropy is extreme, or puts it above the mobility for every choice of axes. The ballistic conductance is per area of the named plane. x lies along a, y in the plane of a and b, and z at right angles to both.", "tests": "Our tests, as shares of a Hall tensor's largest component (or of 0.5e-10 m³/C, if that is more), for assumed scattering: in the main method, finer meshes and sheets moved about 4,000 metals' tensors at 0 K by a median 0.3%, about one in 100 by over 10%, and the worst by 56%. Our own sum over the triangles stands in for the orbits where the usual sheets failed, where ρλ differs over tenfold between directions, or where the tensors at 0 and 295 K lie very far apart. In PBEsol, VASP with BoltzTraP2 repeated 131 cells of up to 8 atoms within a median 2.5% for equal paths and 5% for equal times, though a tenth were over about 20% off, and the worst 73%. The finer settings moved the mean transverse magnetoresistance at 100 T nm by a median 0.3% of itself and up to 20%, where it's over 0.001%. HSE06's k-mesh is twice as coarse as the others', and neither it nor the phonons' meshes were tested.", "lab_check": "Our Hall coefficients missed their lab check, which was fixed beforehand for equal paths. In 15 nonmagnetic compounds at room temperature, two of them silicides and none an aluminide, the main method's differed from the measured ones by a median 59%, with one sign wrong, and 5 of 14 elements' signs were wrong too. For equal times the compounds' differed by 57%, with no sign wrong. With the phonons' own scattering they differed by 39%, with no sign wrong, in the 14 that gave a value. Most of the measurements are of films or were read off figures, and three doubtful ones were left out. Other studies of three of our worst misses, which we looked for only afterwards, differ from those used by up to tenfold and lie nearer to ours, so these figures may overstate our errors up to twofold.", "doubts": ["Some of these results are doubtful; see the notes after them."], "with_the_phonons'_scattering": {"method": "The linearised Boltzmann equation was solved at 295 K, at each functional's own 0 K lattice and without spin–orbit coupling, with harmonic phonons and their couplings from density-functional perturbation theory. It leaves out thermal expansion, anharmonicity, defects and all other scattering. The mean free path is ρλ over the resistivity, averaged over three axes.", "by_method": {"r²SCAN": {"Hall_coefficient_1e-10_m3_C": {"field along a": 5.51, "field along b": -0.031, "field along c": -4.71, "mean": 0.257}, "resistivity_uohm_cm": {"along a": 26.6, "along b": 75.6, "along c": 51.3, "mean": 42.7}, "mean_free_path_nm": 4.85, "cell_lengths_A": [3.435, 4.442, 5.91]}, "PBEsol": {"Hall_coefficient_1e-10_m3_C": {"field along a": 6.11, "field along b": 0.509, "field along c": -3.65, "mean": 0.989}, "resistivity_uohm_cm": {"along a": 22.0, "along b": 61.4, "along c": 38.5, "mean": 34.2}, "mean_free_path_nm": 5.31, "Hall_mobility_cm2_V_s": 2.9, "cell_lengths_A": [3.396, 4.442, 5.859]}, "RPBE": {"Hall_coefficient_1e-10_m3_C": {"field along a": 6.25, "field along b": -0.438, "field along c": -4.19, "mean": 0.541}, "resistivity_uohm_cm": {"along a": 25.5, "along b": 76.4, "along c": 48.7, "mean": 41.2}, "mean_free_path_nm": 4.81, "cell_lengths_A": [3.495, 4.5, 5.983]}}, "the_resistivity's_lab_check": "This method missed its lab check. At room temperature the main method differed from the measured phonon-limited resistivities of 10 compounds by a factor of 1.6 on average (7 too low). Studies of one compound can differ by 70%. It differed from 16 less certain values, most of which include defects' resistance, by a factor of 1.9 on average (15 too low)."}, "Hall_coefficient_at_295_K_for_assumed_scattering_1e-10_m3_C": {"r²SCAN": {"equal_mean_free_paths": {"field along a": 7.85, "field along b": 1.48, "field along c": -6.35, "mean": 0.992}, "equal_relaxation_times": {"field along a": 5.93, "field along b": -0.437, "field along c": -4.91, "mean": 0.192}}, "PBEsol": {"equal_mean_free_paths": {"field along a": 6.91, "field along b": 1.55, "field along c": -5.23, "mean": 1.07}, "equal_relaxation_times": {"field along a": 6.15, "field along b": -0.228, "field along c": -4.38, "mean": 0.512}}, "LAK": {"equal_mean_free_paths": {"field along a": 9.12, "field along b": 1.14, "field along c": -5.95, "mean": 1.44}, "equal_relaxation_times": {"field along a": 6.28, "field along b": -1.14, "field along c": -4.31, "mean": 0.275}}, "HSE06": {"equal_mean_free_paths": {"field along a": 10.3, "field along b": 0.358, "field along c": -13.8, "mean": -1.03}, "equal_relaxation_times": {"field along a": 8.62, "field along b": 2.94, "field along c": -10.1, "mean": 0.494}}, "r²SCAN with spin–orbit coupling": {"equal_mean_free_paths": {"field along a": 8.04, "field along b": 1.7, "field along c": -6.05, "mean": 1.23}, "equal_relaxation_times": {"field along a": 6.34, "field along b": -0.393, "field along c": -4.69, "mean": 0.42}}}, "its_mean_for_equal_paths": {"sign": "The methods disagree on its sign.", "range_across_methods_1e-10_m3_C": 2.47, "as_percent_of_their_mean_size": 210.0, "equal_times_give_the_opposite_sign_in": ["HSE06"]}, "from_that_mean": {"r²SCAN": {"sign": "as of holes", "Hall_density_1e22_per_cm3": 6.29, "Hall_density_per_atom": 0.709, "Hall_mobility_for_each_nm_of_path_cm2_V_s": 0.47}, "PBEsol": {"sign": "as of holes", "Hall_density_1e22_per_cm3": 5.82, "Hall_density_per_atom": 0.656, "Hall_mobility_for_each_nm_of_path_cm2_V_s": 0.562}, "LAK": {"sign": "as of holes", "Hall_density_1e22_per_cm3": 4.35, "Hall_density_per_atom": 0.49, "Hall_mobility_for_each_nm_of_path_cm2_V_s": 0.663}, "r²SCAN with spin–orbit coupling": {"sign": "as of holes", "Hall_density_1e22_per_cm3": 5.07, "Hall_density_per_atom": 0.571, "Hall_mobility_for_each_nm_of_path_cm2_V_s": 0.571}}, "by_band_in_r²SCAN_for_equal_paths": {"about": "The bands near the Fermi level, upwards in energy, but for those with next to no part. Two that a screw axis sticks together on a face of the zone count as one.", "bands": [{"percent_of_the_conductivity": 45.2, "part_of_the_mean_Hall_coefficient_1e-10_m3_C": 5.01}, {"percent_of_the_conductivity": 54.8, "part_of_the_mean_Hall_coefficient_1e-10_m3_C": -4.02}]}, "magnetoresistance": {"about": "The rise of the resistivity in a field, in % and to no finer than 0.001, for equal paths. It depends only on the field times the path. A mean is over fields and currents along x, y and z. These values have no lab check.", "transverse_mean": {"r²SCAN": {"100 T nm": 1.1, "1000 T nm": 35.0}, "PBEsol": {"100 T nm": 0.99, "1000 T nm": 33.0}, "LAK": {"100 T nm": 1.1, "1000 T nm": 35.0}, "HSE06": {"100 T nm": 1.3, "1000 T nm": 40.0}, "r²SCAN with spin–orbit coupling": {"100 T nm": 1.1, "1000 T nm": 34.0}}, "longitudinal_mean": {"r²SCAN": {"100 T nm": 0.47, "1000 T nm": 11.0}, "PBEsol": {"100 T nm": 0.45, "1000 T nm": 12.0}, "LAK": {"100 T nm": 0.46, "1000 T nm": 11.0}, "HSE06": {"100 T nm": 0.5, "1000 T nm": 11.0}, "r²SCAN with spin–orbit coupling": {"100 T nm": 0.41, "1000 T nm": 10.0}}, "in_r²SCAN_at_100_T_nm": {"field along x": {"current along x": 0.26, "current along y": 0.53, "current along z": 1.2}, "field along y": {"current along x": 0.99, "current along y": 0.47, "current along z": 1.7}, "field along z": {"current along x": 1.2, "current along y": 1.1, "current along z": 0.67}}}, "Fermi_surface": {"r²SCAN": {"rho_lambda_1e-16_ohm_m2": {"along a": 13.5, "along b": 32.1, "along c": 26.9, "mean": 21.1}, "mean_speed_1e5_m_s": 2.96, "ballistic_conductance_1e15_S_m2": {"(001)": 0.278, "(100)": 0.463, "(010)": 0.254, "(110)": 0.409, "(101)": 0.432, "(011)": 0.299, "(111)": 0.392}}, "PBEsol": {"rho_lambda_1e-16_ohm_m2": {"along a": 12.7, "along b": 28.7, "along c": 23.1, "mean": 19.1}, "mean_speed_1e5_m_s": 2.9, "ballistic_conductance_1e15_S_m2": {"(001)": 0.319, "(100)": 0.502, "(010)": 0.282, "(110)": 0.443, "(101)": 0.471, "(011)": 0.336, "(111)": 0.428}}, "LAK": {"rho_lambda_1e-16_ohm_m2": {"along a": 13.1, "along b": 34.9, "along c": 29.8, "mean": 21.7}, "mean_speed_1e5_m_s": 3.06, "ballistic_conductance_1e15_S_m2": {"(001)": 0.255, "(100)": 0.468, "(010)": 0.239, "(110)": 0.41, "(101)": 0.43, "(011)": 0.277, "(111)": 0.389}}, "HSE06": {"rho_lambda_1e-16_ohm_m2": {"along a": 21.3, "along b": 39.0, "along c": 42.5, "mean": 31.2}, "mean_speed_1e5_m_s": 3.52, "ballistic_conductance_1e15_S_m2": {"(001)": 0.182, "(100)": 0.301, "(010)": 0.209, "(110)": 0.273, "(101)": 0.284, "(011)": 0.212, "(111)": 0.263}}, "r²SCAN with spin–orbit coupling": {"rho_lambda_1e-16_ohm_m2": {"along a": 13.9, "along b": 32.8, "along c": 27.3, "mean": 21.6}, "mean_speed_1e5_m_s": 2.96, "ballistic_conductance_1e15_S_m2": {"(001)": 0.272, "(100)": 0.451, "(010)": 0.247, "(110)": 0.399, "(101)": 0.421, "(011)": 0.291, "(111)": 0.383}}}, "at_0_K": {"Hall_coefficient_1e-10_m3_C": {"r²SCAN": {"equal_mean_free_paths": {"field along a": 8.04, "field along b": 1.91, "field along c": -6.5, "mean": 1.15}, "equal_relaxation_times": {"field along a": 5.88, "field along b": -0.514, "field along c": -5.07, "mean": 0.102}}}, "largest_change_of_a_component_with_finer_meshes_and_sheets_in_r²SCAN": {"equal_mean_free_paths": {"1e-10_m3_C": 0.019, "percent_of_the_largest_component": 0.2}, "equal_relaxation_times": {"1e-10_m3_C": 0.015, "percent_of_the_largest_component": 0.3}}}, "copper_calculated_likewise": {"Hall_coefficient_at_295_K_1e-10_m3_C": {"with_the_phonons'_scattering": {"r²SCAN": -0.399, "PBEsol": -0.389, "RPBE": -0.477}, "equal_mean_free_paths": {"r²SCAN": -0.357, "PBEsol": -0.358, "LAK": -0.35, "HSE06": -0.375}, "equal_relaxation_times": {"r²SCAN": -0.452, "PBEsol": -0.453, "LAK": -0.444, "HSE06": -0.472}}, "transverse_magnetoresistance_at_100_T_nm_percent": {"r²SCAN": 0.027, "PBEsol": 0.027, "LAK": 0.027, "HSE06": 0.028}}, "structure_in_r²SCAN": {"conventional_cell": {"lengths_A": [3.4352, 4.4418, 5.9103], "angles_deg": [90.0, 90.0, 90.0]}, "primitive_vectors_A": [[3.4352, 0.0, 0.0], [0.0, 2.2209, 2.9552], [0.0, -2.2209, 2.9552]], "fractional_sites": [["Lu", 0.0, 0.9999, 0.9999], ["Co", 0.5, 0.3833, 0.3833], ["C", 0.5, 0.8478, 0.538], ["C", 0.5, 0.538, 0.8478]]}, "notes_on_the_results": {"doubts": ["In HSE06 the program warned of a possible lower state, with a gap or unpaired spins, though true metals can get that warning too. None was searched for.", "For a field along at least one axis, the Hall coefficient's sign depends on the scattering.", "In r²SCAN its bands' parts of the mean Hall coefficient for equal paths nearly cancel, so unequal scattering could change even its sign.", "In r²SCAN its ρλ differs 2.4-fold between directions, so a polycrystal's Hall coefficient can lie far from this mean."]}, "run_times": ["r²SCAN relaxation of the crystal, with a search for lower electronic states, in our DFT code (4 atoms): 218 s on 32 vCPUs (Intel Xeon).", "r²SCAN Fermi sheets at 295 K, with their orbits in a magnetic field, in our DFT code (4 atoms): 97 s on 16 vCPUs (Intel Xeon).", "r²SCAN Fermi sheets at 0 K, with their orbits in a magnetic field, in our DFT code, 2 runs (4 atoms): 36 to 114 s each on 16 vCPUs (Intel Xeon).", "PBEsol Fermi sheets at 295 K, with their orbits in a magnetic field, in our DFT code (4 atoms): 82 s on 16 vCPUs (Intel Xeon).", "LAK Fermi sheets at 295 K, with their orbits in a magnetic field, in our DFT code (4 atoms): 122 s on 16 vCPUs (Intel Xeon).", "HSE06 Fermi sheets at 295 K, with their orbits in a magnetic field, in our DFT code (4 atoms): 158 s on 16 vCPUs (Intel Xeon).", "r²SCAN with spin–orbit coupling Fermi sheets at 295 K, with their orbits in a magnetic field, in our DFT code (4 atoms): 160 s on 16 vCPUs (Intel Xeon).", "r²SCAN phonons and their Hall coefficient, in our DFT code (4 atoms): 4,739 s on 32 vCPUs (Intel Xeon).", "PBEsol relaxation of the crystal, with a search for lower electronic states, in our DFT code (4 atoms): 66 s on 32 vCPUs (Intel Xeon).", "PBEsol phonons and their Hall coefficient, in our DFT code (4 atoms): 799 s on 32 vCPUs (AMD EPYC).", "RPBE relaxation of the crystal, with a search for lower electronic states, in our DFT code (4 atoms): 115 s on 32 vCPUs (Intel Xeon).", "RPBE phonons and their Hall coefficient, in our DFT code (4 atoms): 1,066 s on 32 vCPUs (AMD EPYC 9755)."]}